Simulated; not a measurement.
{"formula": "MgMoO4", "space_group": "P2/c", "property": "the electronic and static permittivities, Born charges and optical vibrations at Γ", "method": {"name": "the dielectric response, starting from the crystal as relaxed in BLYP", "program": "our DFT code", "run_in": "BLYP", "as_run": ["Our DFT code calculated the response to a field and the vibrations at Γ by perturbation theory in BLYP, for the relaxed crystal. The k-mesh may be coarse for the vibrations. It wasn't refined further, since a small error in their forces would change the static permittivity by under 4%."], "by_quantity": ["birefringence: BLYP, of the electrons alone, at long wavelengths; in size", "refractive index: BLYP, of the electrons alone, at long wavelengths"], "in_general": "Perturbation theory gives the electronic permittivity and, except in most magnets, the Born charges. Where it can't take the ground state's functional, another stands in. Harmonic vibrations give the ions' part. Against measurements, r²SCAN's electronic permittivity was typically 5% off (HSE06's 2%), at worst 31% high or 66% low, and the top frequency 3%. Across 120 crystals, r²SCAN's static permittivity was typically 4% off below 20, and 21% above. Our DFT code gives the electrons' response and force constants. A repeat uses VASP. Our own scripts take slopes where runs give only forces or Berry phases, impose symmetry and sum rules, find the modes, and apply Gonze and Lee's formulas.", "caveats": ["This is the dense wolframite form. The usual form is in C2/m, and is calculated apart."]}, "notes": ["Our DFT code calculated the response to a field and the vibrations at Γ by perturbation theory in BLYP, for the relaxed crystal. The k-mesh may be coarse for the vibrations. It wasn't refined further, since a small error in their forces would change the static permittivity by under 4%."], "values": {"electronic_permittivity": 4.71, "static_permittivity": 16.7, "refractive_index": 2.171, "birefringence": 0.288, "lowest_optical_vibration_at_Γ_in_cm⁻¹": 88, "highest_vibration_at_Γ_without_the_longitudinal_shift_in_cm⁻¹": 848, "highest_vibration_at_Γ_with_the_longitudinal_shift_in_cm⁻¹": 864}, "structure": {"cell": {"a": 4.763, "b": 5.839, "c": 4.974, "beta": 90.12}, "sites": [["Mg", "2e", 0, 0.1786, 0.25], ["Mo", "2f", 0.5, 0.6881, 0.25], ["O", "4g", 0.2441, 0.1252, 0.5982], ["O", "4g", 0.2849, 0.3911, 0.0585]], "relaxed_in": "BLYP", "starting_structure": "a calculated one from the Materials Cloud three-dimensional crystals database, as copied in the data set Massive Atomic Diversity"}, "notes_on_the_results": {"notes": ["Electronic permittivity ε∞, with the ions held: 4.44 along b, and from 4.22 to 5.49 in the plane of a and c, with a mean of 4.71. Well below the gap and above the vibrations, the mean gives a refractive index of 2.171, and the birefringence is 0.288.", "Born charges in e, as means over directions: Mg +2.76 (principal values +2.47, +2.53 and +3.29), Mo +5.40 (principal values +4.07, +5.00 and +7.12), O1 −1.95 (principal values −3.71, −1.21 and −0.95), O2 −2.12 (principal values −3.73, −1.74 and −0.90).", "Static permittivity, with the ions free and the cell held: 13.0 along b, and from 14.1 to 23.1 in the plane of a and c, with a mean of 16.7. Of the 12.0 that the ions add to the mean, 3.25 comes from the vibration at 231 cm⁻¹ (kinetic energy 81% O and 11% Mo), 1.96 from that at 164 cm⁻¹ (71% O and 22% Mg) and 1.34 from that at 229 cm⁻¹ (82% Mg). The polar vibrations' mean frequency, weighted by what each adds and taken over inverse squares, is 246 cm⁻¹.", "Optical vibrations at Γ, without the longitudinal shift, run from 88 to 848 cm⁻¹, and number 33. The lowest one's kinetic energy is 74% Mo and 18% O, and the highest one's 92% O. With the field that a long polar wave brings, the highest frequency in any direction is 864 cm⁻¹, and that vibration's kinetic energy is 79% O and 19% Mo."]}, "run_times": {"this_calculation": ["Our DFT code, BLYP DFPT Γ-point phonons, permittivity and Born charges with their ground state (12 atoms, 108 k-points, further k-points of its own for the field's response): 17 s on 16 vCPUs (AMD EPYC)."]}}